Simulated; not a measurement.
{"formula": "Al2Ge2O7", "space_group": "C2/c", "property": "barrier to an ion's migration", "of": {"ion": "Al", "charge": 3, "mechanism": "interstitial", "path": "the easiest"}, "method": {"name": "HSE06 in a supercell, on paths from nudged elastic bands in the learned potential PET-MAD", "program": "The DFT code, with UPET 0.3.1 and ASE 3.30 for the paths", "known_error": "In our tests on 21 barriers of charged defects in insulators, nearly all of them vacancies, HSE06 missed the measured one by 0.16 eV on average and was too low in 17, where r²SCAN missed by 0.13 eV; none of those had a charge of over 2, for which supercells err more."}, "notes": ["The barrier is the least energy, above the lowest form of one isolated interstitial, at which the hops that were found join into an endless path. The energy to make the interstitial, its binding to other defects, and zero-point motion are left out.", "The supercell has 88 atoms and repeats every 9.8 Å, with the crystal's lattice held. The interstitial is made by adding Al³⁺, against a uniform background charge, so no polaron goes with it. A real interstitial may take a lower charge than that. The lattice is r²SCAN's, and HSE06's own could give another barrier. The potential has no notion of charge, so its own energies may be those of another charge.", "The potential's own figures, the hops' lengths and the size corrections come from structures that the learned potential PET-MAD relaxed and DFT didn't. The potential was trained on r²SCAN, and has no notion of charge.", "Each energy has its own size correction, for the strain between the defect and its periodic copies, which the potential finds in a cell of 264 atoms. By a sum over point charges, the charge's interaction with its copies makes the barrier too low by about 0.4 eV divided by the static permittivity, which wasn't calculated.", "HSE06 samples the supercell's whole zone with one special k-point.", "The search follows a limited number of forms and hops, and can miss a lower path.", "Fixed settings of the search for hops, unless a run says otherwise: BFGS relaxes the defect's forms to 0.015 eV/Å or for 150 steps, whichever comes first. Each hop is first relaxed halfway along, in up to 5 of the roomiest ways past the atoms in between. Only hops that may bear on a barrier, and a few more, get a band, by one of those ways. Another way gets one only if its middle lies below that band's top, so a lower way can be missed. A band starts with 5 to 9 images between its ends, and has springs of 1 eV/Å² and the improved tangent. FIRE moves it to 0.3 eV/Å or for 25 steps, and then, with its top image climbing and looser limits for the others, to 0.04 eV/Å or for 80 steps. A band that passes a resting place is split there. A top image that hasn't settled is then moved on its own, by BFGS. A hop is given up if its ends relax to other places, if over 0.12 eV/Å is left on its top image, or if an atom jumps over 2.2 Å between images. In a larger cell BFGS relaxes each form and saddle to 0.01 eV/Å or for 110 steps, with a saddle kept from moving along its band. Any band still running 120 minutes into the search is stopped, and so is any relaxation at 180 minutes.", "Fixed settings of DFT's correction of a hop: it takes up to 10 quasi-Newton steps, which start from the potential's force constants and move no atom over 0.2 Å. They end once the next is predicted to change the energy by under 0.02 eV, or 0.06 after the last that is allowed, and that change is added. A saddle whose first forces reach 0.15 eV/Å (rms) is also tested by a step off it, if any step is left. HSE06 takes its own such steps after the semilocal functional's, from that one's geometry and force constants wherever it has settled the cell.", "The remaining notes are on the crystal's structure and ground state.", "The gap in r²SCAN is typically 20 to 30% too narrow, by our tests."], "structure": {"cell": {"a": 7.159, "b": 7.742, "c": 9.716, "beta": 110.5}, "sites": [["Al", "8f", 0.1706, 0.0769, 0.4788], ["Ge", "8f", 0.2406, 0.2518, 0.7945], ["O", "4e", 0, 0.6657, 0.25], ["O", "8f", 0.1008, 0.0831, 0.1026], ["O", "8f", 0.2111, 0.2723, 0.3714], ["O", "8f", 0.2135, 0.4314, 0.1016]], "relaxed_in": "r²SCAN", "starting_structure": "a measured one from the Crystallography Open Database"}, "values": {"barrier_eV": 0.92, "path_crosses_the_crystal": "in the ab plane", "hops_calculated_in_DFT": [{"between": "form B and form D", "length_Å": 1.59, "saddle_above_the_lowest_form_eV": 0.78}, {"between": "form B and form A", "length_Å": 2.15, "saddle_above_the_lowest_form_eV": 0.92}, {"between": "form B and form D", "atoms_move_by_Å": [2.15, 1.57], "saddle_above_the_lowest_form_eV": 0.93}, {"between": "form B and form C", "atoms_move_by_Å": [2.15, 1.42], "saddle_above_the_lowest_form_eV": 0.94}], "energy_above_the_lowest_form_eV": {"form B": 0.0, "form A": 0.07}, "neighbours_of_the_ion_that_moves_farthest": {"at_the_limiting_saddle": "4 O at 1.73 to 1.96 Å", "nearest_other_atom_there": "O at 2.22 Å", "nearest_O_there_had_they_not_moved": "1.58 to 2.77 Å"}, "size_correction_in_the_barrier_eV": -0.06, "by_the_learned_potential_alone": {"barrier_eV": 0.84, "energies_along_the_limiting_hop_without_size_correction_eV": [0.0, 0.25, 0.61, 0.92, 0.8, 0.26, 0.0], "limiting_hop_bows_by_Å": 0.3}}, "ground_state": {"method": "r²SCAN", "program": "dft", "energy_above_hull_meV_per_atom": 28, "magnetic_order": "none"}, "notes_on_the_results": {"notes": ["As the potential relaxes it, without DFT, the interstitial can rest in several forms. Form A is at (0.48, 0.01, 0.61), with 4 O at 1.74 to 1.86 Å and 1 Al at 2.52 Å. Form B, which is 0.05 eV lower, is a pair of Al atoms 3.33 Å apart, in place of one on a site of Al. Form C, which is 0.17 eV higher, is at (0.46, 0.06, 0.79), with 4 O at 1.76 to 1.86 Å and 3 Ge at 2.63 to 3.02 Å. Form D, which is 0.32 eV higher, is at (0.52, 0.14, 0.05), with 5 O at 1.77 to 2.05 Å and 3 Al at 2.65 to 3.03 Å.", "The path also needs 1 other kind of hop, with a lower saddle, which this calculation left to the potential. The path that was followed crosses the crystal along ⟨110⟩. With other hops, which only the potential followed here and puts no higher than the limiting one, a path crosses the crystal in the ab plane.", "For comparison, r²SCAN by the DFT code puts the limiting saddle 0.91 eV above the same form of the interstitial, with the same correction for the cell's size, where HSE06 has 0.92.", "On the interstitial as r²SCAN had relaxed it, HSE06 found forces of 0.07 eV/Å (rms), and took 1 step, which moved atoms by up to 0.08 Å. On the saddle as r²SCAN had relaxed it, HSE06 found forces of 0.08 eV/Å (rms), and took 1 step, which moved atoms by up to 0.04 Å.", "Of 20 candidate hops, the potential has a finished band for 12. With no correction for the cell's size, it has the limiting hop's top at 0.92 eV. The lowest hops that this calculation left to the potential are one from form C to form C, of 1.12 Å along [1 0 −1], with its top at 0.34 eV; one from form A to form C, of 0.98 Å, at 0.36 eV; one from form A to form D, of 1.34 Å, at 0.43 eV. Those with no finished band include one from form A to form A, of 2.27 Å, whose roughly relaxed middle lies at 1.55 eV.", "In the supercell the potential has 0.92 eV for the saddle that limits its own easiest path, and on the same structures, with no atom moved, a second potential, PET-OMat, has 1.00 eV."]}, "run_times": {"this_property": ["HSE06 single point, 13 runs: from 7 s (22 atoms, 12 k-points) to 62 s (89 atoms, 1 k-point, charged cell) on 16 vCPUs (AMD EPYC), summing to 9.6 min.", "r²SCAN single point, 17 runs: from 7 s (22 atoms, 12 k-points) to 27 s (89 atoms, 1 k-point, charged cell) on 4 vCPUs (AMD EPYC), summing to 6.2 min.", "The learned potential PET-MAD, relaxations and nudged elastic bands for an interstitial's hops, then single points of the smaller cell in PET-OMat (89 atoms, at least 12 paths, minima and saddles relaxed again with 265 atoms): 55 min on 16 vCPUs (AMD EPYC).", "The learned potential PET-MAD, finite-difference Hessian to precondition DFT's steps, 6 runs (89 atoms): 1.7 to 2.0 min each on 4 vCPUs (AMD EPYC), summing to 11 min.", "Together these used 18 vCPU-hours."]}}